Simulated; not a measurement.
{"formula": "MnO", "space_group": "Fm-3m", "property": "the electronic and static permittivities, Born charges and optical vibrations at Γ", "method": {"name": "the dielectric response, starting from the crystal as relaxed in B3LYP", "program": "our DFT code", "run_in": "B3LYP", "as_run": ["Our DFT code calculated the response to a field and the vibrations at Γ by perturbation theory in B3LYP, for the relaxed crystal, in its magnetic order and averaged over that order's domains."], "by_quantity": ["birefringence: B3LYP, of the electrons alone, at long wavelengths; in size", "refractive index: B3LYP, of the electrons alone, at long wavelengths"], "in_general": "Perturbation theory gives the electronic permittivity and, except in most magnets, the Born charges. Where it can't take the ground state's functional, another stands in. Harmonic vibrations give the ions' part. Against measurements, r²SCAN's electronic permittivity was typically 5% off (HSE06's 2%), at worst 31% high or 66% low, and the top frequency 3%. Across 120 crystals, r²SCAN's static permittivity was typically 4% off below 20, and 21% above. Our DFT code gives the electrons' response and force constants. A repeat uses VASP. Our own scripts take slopes where runs give only forces or Berry phases, impose symmetry and sum rules, find the modes, and apply Gonze and Lee's formulas."}, "structure": {"cell": {"a": 4.467}, "sites": [["Mn", "4a", 0, 0, 0], ["O", "4b", 0.5, 0.5, 0.5]], "relaxed_in": "B3LYP", "starting_structure": "a measured one from the Crystallography Open Database"}, "values": {"electronic_permittivity": 4.72, "static_permittivity": 27.0, "refractive_index": 2.173, "birefringence": 0, "lowest_optical_vibration_at_Γ_in_cm⁻¹": 220, "highest_vibration_at_Γ_without_the_longitudinal_shift_in_cm⁻¹": 220, "highest_vibration_at_Γ_with_the_longitudinal_shift_in_cm⁻¹": 525}, "notes_on_the_results": {"notes": ["Our DFT code calculated the response to a field and the vibrations at Γ by perturbation theory in B3LYP, for the relaxed crystal, in its magnetic order and averaged over that order's domains.", "Electronic permittivity ε∞, with the ions held: 4.72. Well below the gap and above the vibrations, the mean gives a refractive index of 2.173.", "Born charges in e, as means over directions: Mn +2.45, O −2.45.", "Static permittivity, with the ions free and the cell held: 27.0. The ions' part comes from the vibration at 220 cm⁻¹, whose kinetic energy is 77% O and 23% Mn.", "Optical vibrations at Γ, without the longitudinal shift, in cm⁻¹: 220* (×3). Those marked * are infrared-active. With the field that a long polar wave brings, the highest frequency in any direction is 525 cm⁻¹."]}, "run_times": {"this_calculation": ["Our DFT code, B3LYP DFPT Γ-point phonons with their ground state (4 atoms, 432 k-points, spin-polarised): 17 min on 16 vCPUs (Intel Xeon).", "Our DFT code, B3LYP single point (4 atoms, 108 k-points, spin-polarised): 10 s on 16 vCPUs (Intel Xeon).", "Our DFT code, B3LYP DFPT permittivity and Born charges with their ground state (4 atoms, 108 k-points, spin-polarised): 24 s on 16 vCPUs (Intel Xeon).", "Together these used 4.7 vCPU-hours."]}}